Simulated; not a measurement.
{"formula": "SnF4", "space_group": "I4/mmm", "property": "self-trapping of a carrier as a small polaron", "of": {"carrier": "electron"}, "method": {"name": "r²SCAN+rVV10 supercell at one k-point, searched from several distortions in PBEsol, with the carrier's self-interaction avoided by taking its energy from an orbital of the distorted, neutral cell and its forces from a run with a twentieth of it, and corrected for the cell's size", "program": "VASP 6.6.1, with our DFT code for the permittivities, and pydefect 0.10.1 for the correction", "known_error": "In 34 cases in oxides and halides, of which only three were free holes, it agreed with measurement on whether a carrier traps itself."}, "notes": ["A starting distortion around a single atom was calculated for Sn, and for no other element.", "The values leave out spin–orbit coupling.", "The remaining notes are on the crystal's structure and ground state.", "The gap of a halide in r²SCAN+rVV10 is typically 25 to 35% too narrow, by our tests."], "caution": "Some of these results are doubtful; see the notes after them.", "structure": {"cell": {"a": 4.062, "c": 7.67}, "sites": [["Sn", "2a", 0, 0, 0], ["F", "4c", 0, 0.5, 0], ["F", "4e", 0, 0, 0.2462]], "relaxed_in": "r²SCAN+rVV10", "starting_structure": "a measured one from the Crystallography Open Database"}, "values": {"trapping_energy_eV": 0.0}, "ground_state": {"method": "r²SCAN+rVV10", "program": "our DFT code", "energy_above_hull_meV_per_atom": 0, "magnetic_order": "none"}, "notes_on_the_results": {"notes": ["The supercell has 80 atoms, and its images lie 11.2 Å apart. In that cell, at one mean-value k-point, away from Γ, VASP relaxed two starting distortions with PBEsol, and then with r²SCAN+rVV10 the lowest that stayed localised and the likeliest that didn't. In r²SCAN+rVV10, at that k-point, the undistorted cell's lowest empty orbital is 58% on Sn and 42% on F, counting only what lies within spheres about the atoms, which would miss much of it if it is s-like.", "No self-trapped electron was found. Held on a single Sn (one with 6 F neighbours), it costs 0.04 eV more than a free electron at the conduction-band bottom, and is on the verge of spreading out. So the trapping energy is given as 0, though that cost is within this method's error. A large polaron, wider than the cell, isn't ruled out.", "The remaining notes are on the crystal's structure and ground state.", "Learned potentials relaxed some other structures of this formula and put them higher, and DFT didn't calculate them, so one may still be lower."]}, "run_times": {"this_property": ["Our DFT code, r²SCAN single point, 2 runs (5 atoms): 4 s (128 k-points) and 6 s (600 k-points) on 4 vCPUs (AMD EPYC).", "Our DFT code, r²SCAN single point with band energies, 2 runs (5 atoms, 128 k-points): 5 s (bands at 7 k-points) and 7 s (bands at 90 k-points) on 4 vCPUs (AMD EPYC).", "Our DFT code, r²SCAN DFPT Γ-point phonons, permittivity and Born charges with their ground state (5 atoms, 128 k-points, further k-points of its own for the field's response): 15 s on 4 vCPUs (AMD EPYC).", "pydefect, finite-size charge corrections, 4 runs: 2 to 5 s each on 4 vCPUs (AMD EPYC), summing to 14 s."]}}